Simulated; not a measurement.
{"formula": "La5InSe8", "space_group": "I-4", "property": "dielectric response", "method": {"name": "r²SCAN perturbation theory for the field, and r²SCAN+rVV10 finite displacements for the vibrations, at 0 K", "program": "dft", "known_error": "In our tests against measurements, in r²SCAN, electronic permittivities of main-group and closed-shell compounds were typically 4% too high (65 crystals), and static ones from 20 to 40 were 16% off (20, mostly measured at room temperature)."}, "notes": ["In our tests on crystals that have gaps under 1.5 eV and no Pb or Bi, the electronic permittivity was up to 40% off.", "The indices and the reflectance, at normal incidence, hold well below the gap and above the vibrations, and the polarisability is by Clausius and Mossotti's relation. A single permittivity is a mean over directions, and the single index and the reflectance follow from the mean electronic permittivity. The principal indices are listed lowest first, and the birefringence is their spread.", "Tensors have x along a and y in the plane of a and b, and a Born tensor is that of the atom at its site's listed position, with a row for each direction of the field. An element's sites are numbered in the structure's order.", "The listed frequencies are harmonic, at Γ and transverse, with each degenerate set given once. Stability away from Γ wasn't calculated.", "The static permittivity is for a cell that keeps its shape, so it leaves out any part from a piezoelectric strain."], "caution": "Some of these results are doubtful; see the notes after them.", "structure": {"cell": {"a": 9.14, "c": 9.047}, "sites": [["La", "2a", 0, 0, 0], ["La", "8g", 0.1323, 0.248, 0.6203], ["In", "2c", 0, 0.5, 0.25], ["Se", "8g", 0.075, 0.3196, 0.9396], ["Se", "8g", 0.0769, 0.1666, 0.2998]], "relaxed_in": "r²SCAN+rVV10", "starting_structure": "a guess, made by putting other elements into another crystal's structure, and relaxing or resizing it with learned potentials"}, "values": {"static_permittivity": 25.0, "electronic_permittivity": 9.42, "ionic_permittivity": 15.6, "refractive_index": 3.07, "principal_refractive_indices": [3.026, 3.091, 3.091], "birefringence": 0.065, "reflectance_below_the_gap": 0.259, "electronic_polarisability_Å3_per_formula_unit": 66.5, "static_permittivity_tensor": [[26.3, 0, 0], [0, 26.3, 0], [0, 0, 22.5]], "electronic_permittivity_tensor": [[9.56, 0, 0], [0, 9.56, 0], [0, 0, 9.16]], "born_charges_e": [{"site": "La1", "mean": 4.31, "tensor": [[4.27, -0.1, 0], [0.1, 4.27, 0], [0, 0, 4.39]]}, {"site": "La2", "mean": 4.22, "tensor": [[4.17, 0.2, -0.06], [0.13, 4.17, 0.13], [-0.02, 0.1, 4.32]]}, {"site": "In", "mean": 2.5, "tensor": [[2.62, 0.09, 0], [-0.09, 2.62, 0], [0, 0, 2.25]]}, {"site": "Se1", "mean": -2.94, "tensor": [[-3.01, -0.2, -0.21], [-0.17, -2.94, -0.1], [-0.29, -0.13, -2.87]]}, {"site": "Se2", "mean": -2.98, "tensor": [[-2.97, 0.23, 0.24], [0.26, -2.86, -0.3], [0.15, -0.17, -3.12]]}], "infrared_active_frequencies_cm-1": [57, 64, 73, 78, 86, 88, 100, 105, 108, 119, 124, 134, 134, 143, 144, 148, 150, 154, 169, 173], "permittivity_that_each_adds": [0.5, 1.28, 0.97, 0.01, 0.23, 1.4, 0.04, 1.67, 0.22, 1.4, 3.99, 0.02, 1.04, 0.51, 0.26, 1.63, 0.13, 0.24, 0.03, 0.02], "other_optical_frequencies_cm-1": [68, 83, 106, 112, 120, 142, 156, 158, 171], "highest_polar_longitudinal_frequency_cm-1": 207}, "ground_state": {"method": "r²SCAN+rVV10", "program": "dft", "energy_above_hull_meV_per_atom": 16, "magnetic_order": "none"}, "notes_on_the_results": {"notes": ["The least direct gap is only 1.29 eV in r²SCAN+rVV10, whose gaps are usually too narrow, so the electronic permittivity and the figures that grow with it may be too large. In our tests r²SCAN's ε∞ was 7% above measurement in GaAs, but 29% in Cu₂O, whose band edge has d states.", "Of the 15.6 that the ions add to the mean permittivity, 3.99 comes from the vibration at 124 cm⁻¹ (kinetic energy 55% Se and 44% La), 1.67 from that at 105 cm⁻¹ (62% Se and 34% La) and 1.63 from that at 148 cm⁻¹ (60% Se and 39% La). The lowest vibration that adds 0.1 or more is at 57 cm⁻¹ (76% In and 17% La), and adds 0.50. The polar vibrations' mean frequency, weighted by what each adds and taken over inverse squares, is 99 cm⁻¹.", "The lowest optical vibration's kinetic energy is 76% In and 17% La, and the highest one's 99% Se.", "The remaining notes are on the crystal's structure and ground state.", "At its size, the gap in r²SCAN+rVV10 is typically 20 to 40% too narrow, by our tests, and can be under half the real one."]}, "run_times": {"this_property": ["r²SCAN+rVV10 finite-difference Γ-point phonons with their ground state (14 atoms, 4×4×4 k-mesh): 5.0 min on 16 vCPUs (Intel Xeon).", "r²SCAN DFPT permittivity and Born charges with their ground state (14 atoms, 4×4×4 k-mesh, further k-points of its own for the field's response): 71 s on 16 vCPUs (Intel Xeon).", "Together these used 99 vCPU-minutes."]}}